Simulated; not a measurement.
{"formula": "KV3Sb5", "space_group": "P6/mmm", "property": "optical response and colour of a metal", "method": {"name": "r²SCAN+rVV10", "program": "dft", "known_error": "In our tests on 21 metals, its reflectance near 633 nm missed the measured one by 4 percentage points in the median, but by 19 to 28 in copper, TiN and AuAl₂, and in an earlier test by 38 in VN."}, "notes": ["The spectrum is that of independent particles, without local fields or spin–orbit coupling. The free electrons' damping isn't calculated, but taken as 0.1 eV. The transitions between bands are smeared by 0.1 eV, and their lifetimes, which would smooth peaks and dips, are left out.", "A reflectance is a flat surface's at normal incidence, and the colour is that of its mirror reflection in daylight. They and ε are means over polarisations. The film is free-standing and has that mean ε, and the sunlight is AM1.5G. The sphere is far smaller than the wavelength, and a value for a range is a mean over photon energy. The dip is the lowest clear local minimum from 390 to 750 nm, and its place is only rough.", "These are the figures of the magnetic order that is given, and can change much with that order. The plasma energy and colour can be far off if the moments are false. Its magnetic order, with its orbitals, has less symmetry than the structure, and so adds to any difference between polarisations. Domains, or warmth, would average that part out.", "The lowest plasmon is taken as the first energy at which ε₁ rises through zero with an ε₂ under 2, or under 5 if that zero is sharp. The strongest peak of energy loss can lie far higher. Over 8 eV ε₁ often grazes zero, so the plasmon can be many eV wide, and another zero could have counted. Its energy hasn't been tested against measurement.", "The remaining notes are on the crystal's structure and ground state.", "A non-collinear magnetic order, of which none was calculated, may be lower.", "r²SCAN+rVV10 can give a metal moments that are too large, or that the real one lacks, and can choose the wrong order."], "caution": "The crystal's structure or ground state is in some doubt; see the notes after the results.", "values": {"unscreened_plasma_energy_of_free_electrons_eV": 2.54, "polarisation_of_plasmon_and_onset": "across c", "lowest_plasmon_eV": 15.26, "interband_onset_eV": null, "reflectance_percent": {"450 nm": 40, "550 nm": 40, "633 nm": 43, "650 nm": 43}, "permittivity_at_633_nm": {"ε1": 7.8, "ε2": 13}, "dip_in_reflectance": {"wavelength_nm": 480, "reflectance_percent": 39}, "interband_ε2": {"0.5 eV": 21, "0.75 eV": 22, "1 eV": 21, "1.25 eV": 13, "1.5 eV": 12, "2 eV": 13, "3 eV": 12, "5 eV": 10}, "colour_CIELAB": {"L*": 70, "a*": 2, "b*": 1, "C*": 2}, "sunlight_absorbed_by_an_opaque_piece_percent": 56, "daylight_through_a_10_nm_film_percent": 34, "width_of_hyperbolic_range_eV": null, "absorption_of_a_small_sphere_in_water_um2_per_um3": {"400 to 700 nm": 12, "700 to 1350 nm": 5.2}, "mean_interband_ε2_from_800_to_2500_nm": 18}, "structure": {"cell": {"a": 5.446, "c": 9.036}, "sites": [["K", "1a", 0, 0, 0], ["V", "3g", 0.5, 0, 0.5], ["Sb", "1b", 0, 0, 0.5], ["Sb", "4h", "1/3", "2/3", 0.2465]], "relaxed_in": "r²SCAN+rVV10", "starting_structure": "a calculated one from the Open Quantum Materials Database"}, "ground_state": {"method": "r²SCAN+rVV10", "program": "dft", "energy_above_hull_meV_per_atom": 25, "magnetic_order": "ferrimagnetic", "kind_of_order_is_decided_in_this_method": false}, "notes_on_the_results": {"notes": ["The free electrons' plasma energy is 2.54 eV (3.1 across c and 0.8 along c). The plasmon is given for light polarised across c, where the crystal conducts best. That polarisation's ε₁ first rises through zero at 0.57 eV, but with an ε₂ of 34 that is too damped to count as a plasmon. The lowest zero that is sharp, or has little loss, is the plasmon at 15.26 eV.", "Up to 8 eV, the mean ε₂ of the transitions between bands has a local peak of 14 at 3.9 eV. For light polarised across c, the ε₂ of the transitions between bands is already over 1 at 0.3 eV, the lowest energy that is looked at, so no onset is given. A clear window, in which it stays under 1 just above the plasmon, is looked for only where the plasmon lies under 5 eV.", "At 633 nm, depending on the polarisation, the reflectance runs from 39 to 45%, a contrast of 6 points.", "The absorption of a small sphere of it in water has no strong, clear peak between 0.5 and 5 eV, but rises to 52 μm² per μm³ by 5 eV. The sphere's plasmon needs ε₁ near −3.5 and a small ε₂.", "From 0.3 eV, the lowest energy that is looked at, to 1.57 eV, ε₁ is negative for one polarisation and positive for another, and that is the widest of several such stretches. But to count as hyperbolic it has to be larger in size than ε₂ in both, and no such range is 0.05 eV wide. Within that stretch it comes nearest at 0.48 eV, where ε is −11 + 40i across c and 10 + 3.2i along c.", "The order of its spins splits polarisations that the structure makes alike, so its contrast between polarisations and any hyperbolic range may owe something to that order, and aren't given as values.", "The remaining notes are on the crystal's structure and ground state.", "The magnetic order is undecided, since most of the net moment is that of V spins, alone or in chains or layers, on which the other spins' couplings largely cancel, and no order was obtained that differs only in that these alternate.", "In its magnetic order, a distortion strains the crystal by up to 0.5% and shifts atoms by up to 0.01 Å, which is averaged out in the structure that is given."]}, "run_times": {"this_property": ["r²SCAN+rVV10 single point with independent-particle optics (9 atoms, 384 k-points, 80 empty bands, spin-polarised): 28 min on 16 vCPUs (AMD EPYC)."]}}